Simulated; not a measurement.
{"series": "On surfaces of HfF₄, a metal atom takes 2 acac in exchange for the surface's halide", "what_changes": "the face or the site", "about": "These values are gathered from the members' own records, and the series may have further members that aren't given here. A pair of members is compared in the methods that have both. The methods disagree on it if two put it in opposite orders, each by more than any stated margin, and it's otherwise too close to tell if one is within that margin. Signs are counted likewise. A percentage is null where the mean size is within the margin. Agreement between methods doesn't show that they're right.", "quantities": [{"quantity": "the energy to take up the last ligand from its acid, in eV", "methods_and_checks": ["A model of a step in thermal atomic layer etching. Materials and reagents are varied systematically, so this pair needn't be a known or workable etch. Each value is the energy of its equation's right side less the left, so a large positive one is a very unfavourable step. What isn't in square brackets is a gas. Each gas is the one written molecule, though some would condense or form dimers, as those of Al and Ga do strongly. Plane-wave PAW DFT, with no zero-point terms. Learned potentials proposed the structures, r²SCAN+rVV10 converged them, and any other method is a single point on those. RPBE has no dispersion term, so can put a state that dispersion binds, as it does a large adsorbed molecule, far too high. This sort missed our check against the temperatures at which chlorosilanes and TiCl₄ begin to etch fluoride powders, which tests only an order. Over 17 cases, the energy of an atom's whole removal from one flat face in r²SCAN+rVV10 put 28 of 38 like pairs (74%) in the measured order, where the mark was 75% and chance gives 50%. Those cases rest on seven slabs, and no other ligand or sort of surface was tested. With two or more ligands on the atom, one search alone can miss a far lower form. "], "members": [{"member": "HfF₄(-111)", "note": "[Hf with 1 acac] + Hacac → [Hf with 2 acac] + HF. acac is acetylacetonate. This slab ends otherwise than ZrF₄'s of the same face, with two terminal F on the site for one, so their difference isn't the element's.", "r²SCAN+rVV10": -0.46, "HSE06-D3(BJ)": -0.5, "rev-vdW-DF2": -0.31, "RPBE": 0.52, "ωB97M-V": -0.57}, {"member": "HfF₄(100)", "note": "[Hf with 1 acac] + Hacac → [Hf with 2 acac] + HF. acac is acetylacetonate. Its own record lists a doubt.", "r²SCAN+rVV10": -0.5, "HSE06-D3(BJ)": -0.46, "rev-vdW-DF2": -0.22, "RPBE": 1.15, "ωB97M-V": -0.63}, {"member": "HfF₄(100) with one added HfF₄ unit", "note": "[Hf with 1 acac] + Hacac → [Hf with 2 acac] + HF. It starts from a rebuilt surface, 0.09 eV below the prepared one in r²SCAN+rVV10, in which the Hf atom has 6 F as neighbours. HSE06-D3(BJ), rev-vdW-DF2 and above all RPBE put the prepared surface below the rebuilt one, which shifts their values wherever only one side is rebuilt. With 2 acac, 1 of the surface's own F has gone to a new site, and that state's energy includes this, on which the methods can differ much. acac is acetylacetonate.", "r²SCAN+rVV10": -0.49, "HSE06-D3(BJ)": -0.42, "rev-vdW-DF2": -0.26, "RPBE": 0.68, "ωB97M-V": -0.62}, {"member": "amorphous HfF₄", "note": "[Hf with 1 acac] + Hacac → [Hf with 2 acac] + HF. acac is acetylacetonate. Its own record lists a doubt.", "r²SCAN+rVV10": -0.29, "HSE06-D3(BJ)": -0.22, "rev-vdW-DF2": -0.08, "RPBE": 1.3, "ωB97M-V": -0.5}], "agreement": {"margin": 0.03, "all methods but RPBE": {"on_each_member's_sign": {"agree": 4, "disagree": 0}, "on_each_pair's_order": {"agree": 3, "disagree": 3}}, "all methods": {"on_each_member's_sign": {"agree": 0, "disagree": 4}, "on_each_pair's_order": {"agree": 3, "disagree": 3}}, "HSE06-D3(BJ) against r²SCAN+rVV10": {"on_each_member's_sign": {"agree": 4, "disagree": 0}, "on_each_pair's_order": {"agree": 3, "disagree": 1, "too_close_to_tell": 2}, "mean_difference": 0.035, "mean_absolute_difference_as_percent_of_the_mean_size": 12.6, "mean_absolute_difference_in_changes_between_members_as_percent_of_their_mean_size": 54.5}, "rev-vdW-DF2 against r²SCAN+rVV10": {"on_each_member's_sign": {"agree": 4, "disagree": 0}, "on_each_pair's_order": {"agree": 3, "disagree": 1, "too_close_to_tell": 2}, "mean_difference": 0.217, "mean_absolute_difference_as_percent_of_the_mean_size": 50.0, "mean_absolute_difference_in_changes_between_members_as_percent_of_their_mean_size": 62.1}, "ωB97M-V against r²SCAN+rVV10": {"on_each_member's_sign": {"agree": 4, "disagree": 0}, "on_each_pair's_order": {"agree": 4, "disagree": 0, "too_close_to_tell": 2}, "mean_difference": -0.145, "mean_absolute_difference_as_percent_of_the_mean_size": 33.3, "mean_absolute_difference_in_changes_between_members_as_percent_of_their_mean_size": 45.5}, "RPBE against r²SCAN+rVV10": {"on_each_member's_sign": {"agree": 0, "disagree": 4}, "on_each_pair's_order": {"agree": 3, "disagree": 1, "too_close_to_tell": 2}, "mean_difference": 1.35, "mean_absolute_difference_as_percent_of_the_mean_size": 309.8, "mean_absolute_difference_in_changes_between_members_as_percent_of_their_mean_size": 368.2}}}, {"quantity": "the energy for the atom to leave with its ligands, in eV", "methods_and_checks": ["A model of a step in thermal atomic layer etching. Materials and reagents are varied systematically, so this pair needn't be a known or workable etch. Each value is the energy of its equation's right side less the left, so a large positive one is a very unfavourable step. What isn't in square brackets is a gas. Each gas is the one written molecule, though some would condense or form dimers, as those of Al and Ga do strongly. Plane-wave PAW DFT, with no zero-point terms. Learned potentials proposed the structures, r²SCAN+rVV10 converged them, and any other method is a single point on those. RPBE has no dispersion term, so can put a state that dispersion binds, as it does a large adsorbed molecule, far too high. This sort missed our check against the temperatures at which chlorosilanes and TiCl₄ begin to etch fluoride powders, which tests only an order. Over 17 cases, the energy of an atom's whole removal from one flat face in r²SCAN+rVV10 put 28 of 38 like pairs (74%) in the measured order, where the mark was 75% and chance gives 50%. Those cases rest on seven slabs, and no other ligand or sort of surface was tested. With two or more ligands on the atom, one search alone can miss a far lower form. "], "members": [{"member": "HfF₄(-111)", "note": "[Hf with 2 acac] → [vacancy] + HfF₂(acac)₂. This slab ends otherwise than ZrF₄'s of the same face, with two terminal F on the site for one, so their difference isn't the element's.", "r²SCAN+rVV10": 3.72, "HSE06-D3(BJ)": 3.6, "rev-vdW-DF2": 2.98, "RPBE": 0.69, "ωB97M-V": 3.72}, {"member": "HfF₄(100)", "note": "[Hf with 2 acac] → [vacancy] + HfF₂(acac)₂. Its own record lists a doubt.", "r²SCAN+rVV10": 4.82, "HSE06-D3(BJ)": 4.36, "rev-vdW-DF2": 3.55, "RPBE": -0.08, "ωB97M-V": 4.91}, {"member": "HfF₄(100) with one added HfF₄ unit", "note": "[Hf with 2 acac] → [vacancy] + HfF₂(acac)₂. It starts from a rebuilt surface, 0.09 eV below the prepared one in r²SCAN+rVV10, in which the Hf atom has 6 F as neighbours. HSE06-D3(BJ), rev-vdW-DF2 and above all RPBE put the prepared surface below the rebuilt one, which shifts their values wherever only one side is rebuilt. With 2 acac, 1 of the surface's own F has gone to a new site, and that state's energy includes this, on which the methods can differ much.", "r²SCAN+rVV10": 3.13, "HSE06-D3(BJ)": 2.83, "rev-vdW-DF2": 2.38, "RPBE": 0.19, "ωB97M-V": 3.19}, {"member": "amorphous HfF₄", "note": "[Hf with 2 acac] → [vacancy] + HfF₂(acac)₂. Its own record lists a doubt.", "r²SCAN+rVV10": 3.63, "HSE06-D3(BJ)": 3.38, "rev-vdW-DF2": 2.74, "ωB97M-V": 3.8}]}, {"quantity": "the energy of the whole removal from this site, in eV", "methods_and_checks": ["A model of a step in thermal atomic layer etching. Materials and reagents are varied systematically, so this pair needn't be a known or workable etch. Each value is the energy of its equation's right side less the left, so a large positive one is a very unfavourable step. What isn't in square brackets is a gas. Each gas is the one written molecule, though some would condense or form dimers, as those of Al and Ga do strongly. Plane-wave PAW DFT, with no zero-point terms. Learned potentials proposed the structures, r²SCAN+rVV10 converged them, and any other method is a single point on those. RPBE has no dispersion term, so can put a state that dispersion binds, as it does a large adsorbed molecule, far too high. This sort missed our check against the temperatures at which chlorosilanes and TiCl₄ begin to etch fluoride powders, which tests only an order. Over 17 cases, the energy of an atom's whole removal from one flat face in r²SCAN+rVV10 put 28 of 38 like pairs (74%) in the measured order, where the mark was 75% and chance gives 50%. Those cases rest on seven slabs, and no other ligand or sort of surface was tested. With two or more ligands on the atom, one search alone can miss a far lower form. "], "members": [{"member": "HfF₄(-111)", "note": "[surface] + 2 Hacac → [vacancy] + HfF₂(acac)₂ + 2 HF. This slab ends otherwise than ZrF₄'s of the same face, with two terminal F on the site for one, so their difference isn't the element's.", "r²SCAN+rVV10": 2.38, "HSE06-D3(BJ)": 2.24, "rev-vdW-DF2": 2.0, "RPBE": 1.34, "ωB97M-V": 2.19}, {"member": "HfF₄(100)", "note": "[surface] + 2 Hacac → [vacancy] + HfF₂(acac)₂ + 2 HF. Its own record lists a doubt.", "r²SCAN+rVV10": 3.07, "HSE06-D3(BJ)": 2.67, "rev-vdW-DF2": 2.34, "RPBE": 0.99, "ωB97M-V": 2.93}, {"member": "HfF₄(100) with one added HfF₄ unit", "note": "[surface] + 2 Hacac → [vacancy] + HfF₂(acac)₂ + 2 HF. It starts from a rebuilt surface, 0.09 eV below the prepared one in r²SCAN+rVV10, in which the Hf atom has 6 F as neighbours. HSE06-D3(BJ), rev-vdW-DF2 and above all RPBE put the prepared surface below the rebuilt one, which shifts their values wherever only one side is rebuilt.", "r²SCAN+rVV10": 1.63, "HSE06-D3(BJ)": 1.05, "RPBE": -0.6, "ωB97M-V": 1.51}, {"member": "amorphous HfF₄", "note": "[surface] + 2 Hacac → [vacancy] + HfF₂(acac)₂ + 2 HF. Its own record lists a doubt.", "r²SCAN+rVV10": 2.42, "HSE06-D3(BJ)": 2.17, "rev-vdW-DF2": 1.88, "ωB97M-V": 2.3}]}, {"quantity": "the energy to take up the last ligand from another reagent, in eV", "methods_and_checks": ["A model of a step in thermal atomic layer etching. Materials and reagents are varied systematically, so this pair needn't be a known or workable etch. Each value is the energy of its equation's right side less the left, so a large positive one is a very unfavourable step. What isn't in square brackets is a gas. Each gas is the one written molecule, though some would condense or form dimers, as those of Al and Ga do strongly. Plane-wave PAW DFT, with no zero-point terms. Learned potentials proposed the structures, r²SCAN+rVV10 converged them, and any other method is a single point on those. RPBE has no dispersion term, so can put a state that dispersion binds, as it does a large adsorbed molecule, far too high. This sort missed our check against the temperatures at which chlorosilanes and TiCl₄ begin to etch fluoride powders, which tests only an order. Over 17 cases, the energy of an atom's whole removal from one flat face in r²SCAN+rVV10 put 28 of 38 like pairs (74%) in the measured order, where the mark was 75% and chance gives 50%. Those cases rest on seven slabs, and no other ligand or sort of surface was tested. With two or more ligands on the atom, one search alone can miss a far lower form. "], "members": [{"member": "HfF₄(-111)", "note": "[Hf with 1 acac] + Sn(acac)₂ → [Hf with 2 acac] + SnF(acac). This slab ends otherwise than ZrF₄'s of the same face, with two terminal F on the site for one, so their difference isn't the element's.", "r²SCAN+rVV10": -0.69, "HSE06-D3(BJ)": -0.73, "rev-vdW-DF2": -0.57, "RPBE": -0.05, "ωB97M-V": -0.72}, {"member": "HfF₄(100)", "note": "[Hf with 1 acac] + Sn(acac)₂ → [Hf with 2 acac] + SnF(acac). Its own record lists a doubt.", "r²SCAN+rVV10": -0.73, "HSE06-D3(BJ)": -0.69, "rev-vdW-DF2": -0.48, "RPBE": 0.58, "ωB97M-V": -0.78}, {"member": "HfF₄(100) with one added HfF₄ unit", "note": "[Hf with 1 acac] + Sn(acac)₂ → [Hf with 2 acac] + SnF(acac). It starts from a rebuilt surface, 0.09 eV below the prepared one in r²SCAN+rVV10, in which the Hf atom has 6 F as neighbours. HSE06-D3(BJ), rev-vdW-DF2 and above all RPBE put the prepared surface below the rebuilt one, which shifts their values wherever only one side is rebuilt. With 2 acac, 1 of the surface's own F has gone to a new site, and that state's energy includes this, on which the methods can differ much.", "r²SCAN+rVV10": -0.72, "HSE06-D3(BJ)": -0.65, "rev-vdW-DF2": -0.53, "RPBE": 0.11, "ωB97M-V": -0.76}, {"member": "amorphous HfF₄", "note": "[Hf with 1 acac] + Sn(acac)₂ → [Hf with 2 acac] + SnF(acac). Its own record lists a doubt.", "r²SCAN+rVV10": -0.52, "HSE06-D3(BJ)": -0.45, "rev-vdW-DF2": -0.34, "RPBE": 0.73, "ωB97M-V": -0.64}], "agreement": {"margin": 0.03, "all methods but RPBE": {"on_each_member's_sign": {"agree": 4, "disagree": 0}, "on_each_pair's_order": {"agree": 3, "disagree": 3}}, "all methods": {"on_each_member's_sign": {"agree": 1, "disagree": 3}, "on_each_pair's_order": {"agree": 3, "disagree": 3}}, "HSE06-D3(BJ) against r²SCAN+rVV10": {"on_each_member's_sign": {"agree": 4, "disagree": 0}, "on_each_pair's_order": {"agree": 3, "disagree": 1, "too_close_to_tell": 2}, "mean_difference": 0.035, "mean_absolute_difference_as_percent_of_the_mean_size": 8.3, "mean_absolute_difference_in_changes_between_members_as_percent_of_their_mean_size": 54.5}, "rev-vdW-DF2 against r²SCAN+rVV10": {"on_each_member's_sign": {"agree": 4, "disagree": 0}, "on_each_pair's_order": {"agree": 3, "disagree": 1, "too_close_to_tell": 2}, "mean_difference": 0.185, "mean_absolute_difference_as_percent_of_the_mean_size": 27.8, "mean_absolute_difference_in_changes_between_members_as_percent_of_their_mean_size": 60.6}, "ωB97M-V against r²SCAN+rVV10": {"on_each_member's_sign": {"agree": 4, "disagree": 0}, "on_each_pair's_order": {"agree": 4, "disagree": 0, "too_close_to_tell": 2}, "mean_difference": -0.06, "mean_absolute_difference_as_percent_of_the_mean_size": 9.0, "mean_absolute_difference_in_changes_between_members_as_percent_of_their_mean_size": 42.4}, "RPBE against r²SCAN+rVV10": {"on_each_member's_sign": {"agree": 1, "disagree": 3}, "on_each_pair's_order": {"agree": 3, "disagree": 1, "too_close_to_tell": 2}, "mean_difference": 1.01, "mean_absolute_difference_as_percent_of_the_mean_size": 151.5, "mean_absolute_difference_in_changes_between_members_as_percent_of_their_mean_size": 368.2}}}, {"quantity": "the energy of the whole removal from this site by that reagent, in eV", "methods_and_checks": ["A model of a step in thermal atomic layer etching. Materials and reagents are varied systematically, so this pair needn't be a known or workable etch. Each value is the energy of its equation's right side less the left, so a large positive one is a very unfavourable step. What isn't in square brackets is a gas. Each gas is the one written molecule, though some would condense or form dimers, as those of Al and Ga do strongly. Plane-wave PAW DFT, with no zero-point terms. Learned potentials proposed the structures, r²SCAN+rVV10 converged them, and any other method is a single point on those. RPBE has no dispersion term, so can put a state that dispersion binds, as it does a large adsorbed molecule, far too high. This sort missed our check against the temperatures at which chlorosilanes and TiCl₄ begin to etch fluoride powders, which tests only an order. Over 17 cases, the energy of an atom's whole removal from one flat face in r²SCAN+rVV10 put 28 of 38 like pairs (74%) in the measured order, where the mark was 75% and chance gives 50%. Those cases rest on seven slabs, and no other ligand or sort of surface was tested. With two or more ligands on the atom, one search alone can miss a far lower form. "], "members": [{"member": "HfF₄(-111)", "note": "[surface] + 2 Sn(acac)₂ → [vacancy] + HfF₂(acac)₂ + 2 SnF(acac). This slab ends otherwise than ZrF₄'s of the same face, with two terminal F on the site for one, so their difference isn't the element's.", "r²SCAN+rVV10": 1.93, "HSE06-D3(BJ)": 1.78, "rev-vdW-DF2": 1.47, "ωB97M-V": 1.9}, {"member": "HfF₄(100)", "note": "[surface] + 2 Sn(acac)₂ → [vacancy] + HfF₂(acac)₂ + 2 SnF(acac). Its own record lists a doubt.", "r²SCAN+rVV10": 2.61, "HSE06-D3(BJ)": 2.22, "rev-vdW-DF2": 1.82, "RPBE": -0.15, "ωB97M-V": 2.63}, {"member": "HfF₄(100) with one added HfF₄ unit", "note": "[surface] + 2 Sn(acac)₂ → [vacancy] + HfF₂(acac)₂ + 2 SnF(acac). It starts from a rebuilt surface, 0.09 eV below the prepared one in r²SCAN+rVV10, in which the Hf atom has 6 F as neighbours. HSE06-D3(BJ), rev-vdW-DF2 and above all RPBE put the prepared surface below the rebuilt one, which shifts their values wherever only one side is rebuilt.", "r²SCAN+rVV10": 1.18, "HSE06-D3(BJ)": 0.6, "ωB97M-V": 1.22}, {"member": "amorphous HfF₄", "note": "[surface] + 2 Sn(acac)₂ → [vacancy] + HfF₂(acac)₂ + 2 SnF(acac). Its own record lists a doubt.", "r²SCAN+rVV10": 1.96, "HSE06-D3(BJ)": 1.71, "rev-vdW-DF2": 1.35, "ωB97M-V": 2.0}]}]}